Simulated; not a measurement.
{"formula": "RbTbZnTe3", "space_group": "Cmcm", "property": "phonon spectrum", "method": {"name": "harmonic phonons by finite displacements in r²SCAN+rVV10", "program": "Our DFT code for the forces and phonopy 4.13 for the interpolation, with our own scripts for the force constants and sums", "known_error": "In our tests of r²SCAN on insulators without moments, the highest optical frequency at Γ, without any longitudinal shift, was typically 1.3% from the measured one (91 crystals) and the entropy at 298 K 1.2% (62), with nine in ten within about 6 and 4%, but one soft polar mode was 30% too low."}, "notes": ["The force constants are from frozen waves at 6 distinct wavevectors, on a superlattice that is at least 8 Å across.", "The LO–TO splitting is from Born charges and ε∞ found by perturbation theory in our DFT code with r²SCAN.", "The optical frequencies at Γ are without the shift of the longitudinal modes.", "On a superlattice under 10 Å across the displacements may be off by 5% or more, since it has few of the long waves on which they rest.", "The sums over the modes are given whether or not the crystal survives to each temperature, and leave out anharmonicity and thermal expansion.", "The sums also lack the part of the 4f electrons that are held in the core.", "An instability between the calculated wavevectors could be missed, as could a weak one to a uniform strain.", "The Debye temperature is that of a Debye spectrum with the same mean frequency, and can lie far from the usual one, which rests on the sound waves.", "The dispersion's lines are in the reciprocal axes of the conventional cell, and run from Γ up to the wave that doubles the primitive cell. A point with * is interpolated, which is least sure for the lowest branches, and can make a real mode imaginary. At ζ = 0 the longitudinal modes have their shift for that direction. On a superlattice under 10 Å across, a low mode with * can be off by half or more, as one was in our test of HfVGe.", "Wavevectors q are in the reciprocal axes of the conventional cell. After ≡ comes the shortest equivalent one.", "Our tests of these vibrations against measurement had no crystal with a partly filled 4f shell in the core.", "The values leave out spin–orbit coupling.", "The remaining notes are on the crystal's structure and ground state.", "Tb is calculated as trivalent, with its 4f electrons held in the core, so their moment and levels are left out. Its PAW file is pslibrary's, regenerated with an added f projector that was set by agreement with VASP.", "The gap in r²SCAN+rVV10 is typically 20 to 30% too narrow, by our tests.", "With spin–orbit coupling a gap in r²SCAN+rVV10 is usually too narrow, so it needn't be nearer the real one than the gap without.", "The ground state's values with spin–orbit coupling are our DFT code's without it, plus the changes that VASP finds in r²SCAN, since our DFT code can't add it with our PAW files that hold 4f electrons in the core."], "caution": "The crystal's structure or ground state is in some doubt; see the notes after the results.", "structure": {"cell": {"a": 4.382, "b": 15.953, "c": 11.621}, "sites": [["Rb", "4c", 0, 0.2527, 0.25], ["Tb", "4a", 0, 0, 0], ["Zn", "4c", 0, 0.5388, 0.25], ["Te", "4c", 0, 0.9356, 0.25], ["Te", "8f", 0, 0.3711, 0.56]], "relaxed_in": "r²SCAN+rVV10", "starting_structure": "a calculated one from the Open Quantum Materials Database"}, "values": {"has_imaginary_modes": false, "highest_frequency_cm-1": 196, "optical_frequencies_at_gamma_cm-1": [26, 40, 47, 48, 53, 59, 62, 64, 64, 68, 71, 72, 76, 81, 94, 98, 99, 106, 106, 110, 118, 123, 124, 125, 125, 126, 135, 136, 145, 165, 185, 188, 188], "highest_longitudinal_frequency_at_gamma_cm-1": 196, "frequencies_at_zone_boundary_cm-1": {"q = (1, 0, 0) ≡ (0, 1, 0)": [10, 25, 25, 33, 40, 46, 48, 48, 52, 54, 64, 65, 66, 72, 73, 82, 84, 94, 99, 103, 106, 107, 110, 117, 123, 124, 126, 126, 129, 134, 136, 145, 165, 183, 190, 193], "q = (0, 0, 1/2)": [14, 14, 25, 25, 42, 42, 55, 55, 58, 58, 65, 65, 72, 72, 77, 77, 82, 82, 96, 96, 106, 106, 114, 114, 124, 124, 125, 125, 136, 136, 153, 153, 173, 173, 194, 194], "q = (1, 0, 1/2) ≡ (0, 1, 1/2)": [24, 24, 33, 33, 41, 41, 53, 53, 54, 54, 62, 62, 69, 69, 75, 75, 88, 88, 96, 96, 106, 106, 113, 113, 125, 125, 126, 126, 136, 136, 146, 146, 174, 174, 193, 193], "q = (1/2, 1/2, 0)": [41, 43, 46, 49, 52, 54, 55, 60, 63, 64, 68, 74, 75, 80, 80, 89, 89, 97, 98, 107, 108, 119, 120, 120, 123, 123, 124, 132, 133, 133, 139, 152, 156, 163, 181, 190], "q = (1/2, 1/2, 1/2)": [43, 43, 50, 50, 56, 56, 59, 59, 66, 66, 70, 70, 74, 74, 81, 81, 92, 92, 103, 103, 114, 114, 120, 120, 122, 122, 129, 129, 132, 132, 151, 151, 157, 157, 186, 186]}, "dispersion_cm-1": {"(ζ, 0, 0)": {"ζ = 0": [0, 0, 0, 26, 40, 47, 48, 53, 59, 62, 64, 64, 68, 71, 72, 76, 81, 94, 98, 99, 105, 110, 118, 119, 123, 124, 125, 126, 135, 136, 145, 159, 165, 185, 188, 188], "ζ = 1/2*": [41, 45, 47, 47, 53, 54, 54, 59, 63, 65, 68, 74, 74, 80, 82, 89, 91, 96, 97, 107, 108, 119, 120, 121, 122, 124, 124, 132, 133, 133, 139, 152, 156, 163, 181, 190], "ζ = 1": [10, 25, 25, 33, 40, 46, 48, 48, 52, 54, 64, 65, 66, 72, 73, 82, 84, 94, 99, 103, 106, 107, 110, 117, 123, 124, 126, 126, 129, 134, 136, 145, 165, 183, 190, 193]}, "(0, ζ, 0)": {"ζ = 0": [0, 0, 0, 26, 40, 47, 48, 53, 59, 62, 64, 64, 68, 71, 72, 76, 92, 94, 98, 99, 105, 106, 110, 118, 124, 124, 125, 125, 126, 135, 136, 149, 165, 188, 188, 190], "ζ = 1/2*": [8, 17, 22, 26, 40, 46, 48, 49, 56, 57, 64, 67, 68, 69, 72, 79, 88, 94, 99, 101, 106, 107, 110, 118, 123, 124, 125, 125, 128, 135, 136, 147, 165, 185, 190, 191], "ζ = 1": [10, 25, 25, 33, 40, 46, 48, 48, 52, 54, 64, 65, 66, 72, 73, 82, 84, 94, 99, 103, 106, 107, 110, 117, 123, 124, 126, 126, 129, 134, 136, 145, 165, 183, 190, 193]}, "(0, 0, ζ)": {"ζ = 0": [0, 0, 0, 26, 40, 47, 48, 53, 59, 62, 64, 64, 71, 72, 75, 76, 81, 94, 98, 99, 105, 106, 110, 118, 123, 124, 125, 126, 134, 135, 145, 159, 165, 185, 188, 196], "ζ = 1/4*": [6, 13, 20, 26, 35, 50, 50, 51, 58, 63, 64, 65, 71, 72, 75, 78, 80, 92, 94, 98, 106, 106, 112, 117, 124, 124, 125, 126, 134, 136, 147, 157, 167, 180, 191, 195], "ζ = 1/2": [14, 14, 25, 25, 42, 42, 55, 55, 58, 58, 65, 65, 72, 72, 77, 77, 82, 82, 96, 96, 106, 106, 114, 114, 124, 124, 125, 125, 136, 136, 153, 153, 173, 173, 194, 194]}}, "density_of_states": {"bin_width_cm-1": 10, "percent_of_modes": [0, 1, 2, 3, 7, 11, 8, 8, 7, 5, 7, 5, 12, 7, 3, 3, 3, 1, 5, 1]}, "mean_frequency_cm-1": 98, "mean_frequency_by_element_cm-1": {"Rb": 68, "Tb": 93, "Zn": 127, "Te": 100}, "debye_temperature_of_the_mean_frequency_K": 188, "widest_gap_cm-1": 0, "zero_point_energy_meV_per_atom": 18.2, "vibrational_free_energy_meV_per_atom": {"50 K": 17, "100 K": 8, "200 K": -23, "298 K": -66, "600 K": -242, "1000 K": -536}, "vibrational_entropy_J_per_K_mol_atoms": {"50 K": 9.2, "100 K": 21.5, "200 K": 37.1, "298 K": 46.8, "600 K": 64.0, "1000 K": 76.7}, "isochoric_heat_capacity_J_per_K_mol_atoms": {"50 K": 13.9, "100 K": 20.8, "200 K": 23.8, "298 K": 24.4, "600 K": 24.8, "1000 K": 24.9}, "isochoric_specific_heat_at_298_K_J_per_g_K": 0.211, "mean_on_site_force_constant_N_per_m": {"Rb": 25, "Tb": 98, "Zn": 73, "Te": 86}, "rms_displacement_along_one_axis_at_298_K_Å": {"Rb": 0.165, "Tb": 0.117, "Zn": 0.132, "Te": 0.117}, "rms_displacement_along_one_axis_at_0_K_Å": {"Rb": 0.057, "Tb": 0.039, "Zn": 0.052, "Te": 0.041}, "rms_displacement_by_axis_at_298_K_Å": {"Rb": {"a": 0.139, "b": 0.146, "c": 0.203}, "Tb": {"a": 0.101, "b": 0.137, "c": 0.109}, "Zn": {"a": 0.128, "b": 0.147, "c": 0.121}, "Te": {"a": 0.109, "b": 0.124, "c": 0.117}}}, "ground_state": {"method": "r²SCAN+rVV10", "program": "our DFT code", "energy_above_hull_meV_per_atom": 0, "magnetic_order_without_4f_moments": "none"}, "notes_on_the_results": {"notes": ["The zone's boundary is listed only where a wave doubles the cell. The softest mode there has 53% of its kinetic energy on Te, 27% on Tb and 13% on Rb, and moves the atoms mostly along c.", "The spectrum has no gap wider than 6 cm⁻¹.", "The remaining notes are on the crystal's structure and ground state.", "The ground state's band edges weren't searched for again with spin–orbit coupling, so its gap with that may be too wide."]}, "run_times": {"this_property": ["Our DFT code, r²SCAN+rVV10 single point (12 atoms, 80 k-points): 39 s on 4 vCPUs (AMD EPYC).", "Our DFT code, r²SCAN+rVV10 single point, 55 runs: from 16 s (12 atoms, 80 k-points) to 50 s (24 atoms, 40 k-points) on 16 vCPUs, summing to 29 min.", "Our DFT code, r²SCAN DFPT permittivity and Born charges with their ground state (12 atoms, 48 k-points, 768-point k-mesh for the field's response in a reduced basis): 8.2 min on 16 vCPUs (AMD EPYC).", "phonopy, phonon spectrum and thermal properties from given force constants (12 atoms): 2 s on 4 vCPUs (AMD EPYC).", "phonopy, phonon density of states from given force constants (12 atoms): 2 s on 4 vCPUs (AMD EPYC).", "phonopy, phonon dispersion from given force constants (12 atoms): 2 s on 4 vCPUs (AMD EPYC).", "Together these used 9.9 vCPU-hours."]}}